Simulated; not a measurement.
{"formula": "Y3Pd2Si3", "space_group": "Cmcm", "property": "surface energy and work function", "of": {"face": "(0 1 0)", "termination": "2 Y, with 2 Si at 0.15 Å beneath it as cut"}, "method": {"name": "r²SCAN on a slab", "program": "dft", "known_error": "In our r²SCAN tests, work functions were 0.2 eV too low on average and up to 0.7 (37 faces of 16 crystals), and five elements' mean surface energies within 21% of measurement; compounds' are untested."}, "notes": ["The surface stress is rough: in our test on one face of a metal, it went from 0.8 to 1.9 N/m with the mesh and the thickness.", "The cut breaks 16.6 Y–Si (3.08 to 3.12 Å), 16.6 Y–Y (3.64 to 3.73 Å), 6.6 Y–Pd (3.04 Å) and 3.3 Si–Si (2.46 Å) bonds per nm², for the two new faces together.", "The slab is bare and stoichiometric. A learned potential (PET-OMat) chose its cut and starting positions, from which r²SCAN relaxed it. A reconstruction may have been missed, and no other thickness was tried."], "values": {"surface_energy_J_per_m2": 1.13, "work_function_eV": 3.27, "tensile_surface_stress_averaged_over_directions_N_per_m": 1.1, "outer_atoms_move_out_from_slab_middle_A": {"Y": -0.15}}, "structure": {"cell": {"a": 4.255, "b": 10.408, "c": 14.189}, "sites": [["Y", "4c", 0, 0.1317, 0.25], ["Y", "8f", 0, 0.4087, 0.1096], ["Pd", "8f", 0, 0.2995, 0.5965], ["Si", "4c", 0, 0.8358, 0.25], ["Si", "8f", 0, 0.1052, 0.0392]], "relaxed_in": "r²SCAN", "starting_structure": "a calculated one from the Materials Project", "slab": {"atoms": 32, "thickness_A": 10.4, "surface_cell": {"a": 4.25, "b": 14.19, "gamma": 90.0}}}, "ground_state": {"method": "r²SCAN", "program": "dft", "energy_above_hull_meV_per_atom": 4, "magnetic_order": "none"}, "run_times": {"this_property": ["The learned potential PET-OMat, first guess at the structure, which DFT may not use (16 atoms): 13 s on 4 vCPUs (AMD EPYC).", "The learned potential PET-OMat, screening and relaxations of candidate slabs, 3 runs (at most 112 atoms): from 24 s (1 face) to 2.6 min (14 faces) on 16 vCPUs (Intel Xeon), summing to 3.5 min.", "r²SCAN relaxation in a fixed cell, 3 runs (cell with vacuum): from 32 s (16 atoms, 81 k-points, 7 steps) to 2.1 min (80 atoms, 12 k-points, 6 steps) on 16 vCPUs (AMD EPYC), summing to 3.8 min.", "r²SCAN single point, 6 runs: from 26 s (16 atoms, 845 k-points) to 2.0 min (80 atoms, 24 k-points, cell with vacuum) on 16 vCPUs (AMD EPYC), summing to 5.7 min.", "Together these used 3.5 vCPU-hours.", "These runs were for 3 cuts of its faces together."]}}